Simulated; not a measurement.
{"formula": "CaGa", "space_group": "Cmcm", "property": "electron–phonon coupling and superconductivity", "method": {"name": "Harmonic phonons and their coupling to the electrons by linear response in r²SCAN, without spin–orbit coupling, and then the isotropic Eliashberg equations, with an assumed μ* of 0.13, the conventional value (arXiv:cond-mat/9604124), which we take at the phonons' root mean square energy", "program": "dft", "known_error": "In our tests on 39 superconductors it gave 0.3 to 5.5 times the measured transition temperature, and typically 1.3 times, on 20 its λ was typically 1.5 times the value inferred from experiment, and a few metals that hardly superconduct, or don't, got transitions of up to 12 K."}, "notes": ["The mesh of phonons stands for a supercell 13 Å wide. The electrons' smearing of 0.4 eV, with which the phonons were calculated, can hide a weak charge-density wave. For the sums over the Fermi surface, the phonons and their coupling were interpolated onto a much denser mesh.", "Our own script gets the gap at 0 K, which is Δ and not 2Δ, from the isotropic transition by Mitrović's fit, the coherence length from that gap, and the penetration depth from λ and the plasma energy, as means over directions for a crystal without defects."], "caution": "Some of these results are doubtful; see the notes after them.", "values": {"electron_phonon_coupling_lambda": 0.59, "lambda_by_the_element_that_moves": {"Ca": 0.21, "Ga": 0.38}, "three_lowest_branches_share_of_lambda_percent": 67, "most_strongly_coupled_share_of_the_zone_that_gives_half_of_lambda_percent": 23, "superconducting_temperature_K": 1.0, "superconducting_temperature_at_other_mu_star_K": {"0.10": 1.5, "0.16": 0.61}, "superconducting_temperature_anisotropic_K": 1.9, "superconducting_temperature_by_mcmillans_formula_K": 1.3, "superconducting_temperature_by_allen_and_dynes_formula_K": 1.3, "superconducting_gap_meV": 0.15, "gap_spread_percent": 170, "london_penetration_depth_nm": 59, "coherence_length_nm": 530, "sommerfeld_coefficient_with_phonon_enhancement_mJ_per_K2_per_mol_of_formula_units": 3.4, "states_of_both_spins_at_fermi_level_per_eV_per_atom": 0.45, "plasma_energy_eV": 4.2, "root_mean_square_fermi_speed_1e6_m_per_s": 0.62, "coupling_weighted_logarithmic_mean_phonon_energy_meV": 7.2, "coupling_weighted_root_mean_square_phonon_energy_meV": 12, "lambda_times_mean_square_phonon_energy_meV2": 88, "phonon_energy_below_which_half_of_lambda_lies_meV": 7.8, "highest_phonon_energy_meV": 26}, "structure": {"cell": {"a": 4.11, "b": 11.474, "c": 4.366}, "sites": [["Ca", "4c", 0, 0.1455, 0.25], ["Ga", "4c", 0, 0.4335, 0.25]], "relaxed_in": "r²SCAN", "starting_structure": "a calculated one from the Materials Project"}, "ground_state": {"method": "r²SCAN", "program": "dft", "energy_above_hull_meV_per_atom": 0, "magnetic_order": "none"}, "notes_on_the_results": {"notes": ["The anisotropic transition temperature is from equations that let the gap vary over the Fermi surface, and follow the density of states away from the Fermi level. At a quarter of that temperature, the middle 90% of the states at the Fermi level have gaps of 0.09 to 0.39 meV, a spread of 167% of their mean.", "With an eighth of the points on the mesh for the Fermi surface, λ comes out 3% lower, and the transition within 0.1 K. The full mesh's density of states is within 3% of the converged one. There were 2 runs, in which the phonons' mesh, the k-points and the Fermi surface's mesh stood for supercells of the following widths. At 11, 34 and 92 Å, the softest phonons depended much on their interpolation, and λ was 0.59. The run at 13, 39 and 105 Å gave this result. At q = (0, 0, 0.5), q = (0, 1, 0.5) and q = (0.5, 0.5, 0.5) in the reciprocal axes of the cell that is given, where a distortion would double the primitive cell, the phonons are merely interpolated, so an instability there could be missed.", "A run warned that the anisotropic equations gave gaps of both signs. An assumed μ* can then stand for too little repulsion, so their transition temperature may be too high.", "The remaining notes are on the crystal's structure and ground state.", "Learned potentials relaxed some other structures of this formula and put them higher, and DFT didn't calculate them, so one may still be lower."]}, "run_times": {"this_property": ["r²SCAN single point (4 atoms, 120 k-points): 6 s on 4 vCPUs (Intel Xeon).", "r²SCAN relaxation (4 atoms, 420 k-points, 3 steps): 13 s on 4 vCPUs (Intel Xeon).", "r²SCAN relaxation (4 atoms, 2,112 k-points, 3 steps): 11 s on 16 vCPUs (Intel Xeon).", "r²SCAN DFPT electron–phonon coupling with its ground state, Boltzmann resistivity and Eliashberg equations (4 atoms, 405 k-points, 15-point q-mesh, 7,680-point fine k- and q-mesh): 35 min on 16 vCPUs (Intel Xeon).", "r²SCAN DFPT electron–phonon coupling with its ground state, Boltzmann resistivity and Eliashberg equations (4 atoms, 972 k-points, 36-point q-mesh, 18,432-point fine k- and q-mesh): 12 min on 60 vCPUs (Intel Xeon).", "Together these used 21 vCPU-hours."]}}